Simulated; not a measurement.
{"material": "Ca₂N on AlGaN₂(000-1)", "family": "contacts to nitride semiconductors", "design": {"semiconductor": "AlGaN2", "face": "(000-1)", "contact": "Ca2N"}, "name": "Ca₂N on AlGaN₂(000-1)", "semiconductor": "AlGaN2", "semiconductor_face": "(000-1)", "contact": "Ca2N", "contact_structure": "relaxed from COD 2200084", "contact_space_group": "R-3m", "spin": "none, so any magnetic order is left out", "terminating_element": null, "segregated_element": null, "method": "Periodic cells of alternating semiconductor and contact, each with two interfaces and its own orientation of the contact, which takes the strain. The learned potential PET-MAD chose each cell's endings and arrangement. Our DFT code then relaxed all but the semiconductor's middle in r²SCAN (PAW, 480 eV). A barrier joins r²SCAN's Fermi level to the bulk's HSE06 band edges through the electrostatic potential in that middle, with spin–orbit coupling in the valence edge. It is the named face's, and the interface energy is the mean of that face's and the opposite one's. The interface energy is against the bulk semiconductor and the strained contact, whose strain energy is the learned potential's, at the chemical potentials given, which are in the middle of any range that is left free, and against the pure element for any added atoms. That with no reservoir has each cell at the potentials that favour it least, of those that the two crystals allow with the difference between the two mixed elements held as given. A relaxation has settled once its forces are under 0.12 eV/Å and the next step promises under 0.03 eV, or once they are under 0.35 eV/Å and two steps have gained under 0.03 eV.", "check_against_measurements": {"summary": "This method failed its comparison with measurements on such contacts. Against published electron barriers of 13 contacts on GaN and AlN, it was 1.16 eV off (root mean square), though studies of n-type and p-type layers differ by more than that among themselves. Within one study, the difference between two contacts was 1.00 eV off, which is worse than the 0.42 eV of predicting none. AlGaN₂, BN, most compounds and interface energies are unchecked. That comparison came before the search was made to favour stoichiometric faces, and a rerun of most of its cases was still worse than predicting none. The calculated gaps of GaN and AlN are 3.15 and 5.61 eV, against a measured 3.43 (Liu et al., MRS Proceedings) and 6.02 (Physical Review B 82, 075208, 2010). So these values are this method's, and aren't known to be a real contact's.", "properties": {}}, "notes": ["with one cell, the barrier is that of the arrangement found, and another search could give a different one", "across this face the ordered alloy is a stack of pure planes, and each face is tried with only three of its four endings, so which parent compound's layer the contact meets, and a surplus of up to a plane, needn't be a preference", "on this polar face the barrier is rough, as the potential's slope in the semiconductor's middle is followed in a straight line to the face", "every interface is clean and at 0 K; the search lets the outer 3 to 4 Å of each crystal mix, which for a reactive metal can take up most or all of the contact, as that may be only 11 Å thick", "the search is short and can miss the lowest arrangement, and the barriers have no image lowering or band bending", "the k-mesh is shifted to leave out the zone's centre, so states at a band's very edge aren't sampled; a negative barrier means that the Fermi level lies in the band, and its size is rough", "VASP supplied the band edges' small steps from the k-mesh to the true extrema, and the spin–orbit shift", "the two mixed elements' chemical potentials differ as the energies of formation of AlN and GaN do, or as nearly as the contact allows", "AlGaN₂ is an ordered crystal, which stands for the alloy with equal parts", "the search could add or remove outer atoms, so the element that meets the contact needn't be the one that usually ends this face"], "caution": "Some of these results are doubtful; see the notes after them.", "electron_barrier_eV": 4.1, "hole_barrier_eV": 0.09, "hse06_band_gap_eV": 4.18, "interface_energy_J_per_m2": 0.82, "interface_energy_with_no_reservoir_J_per_m2": 0.97, "values_are": "means over the cells", "cells_without_a_result": 0, "barrier_standard_error_eV": 0.27, "barrier_standard_error_is": "from the 0.27 eV by which such a contact's cells usually scatter", "chemical_potentials_against_the_elements_eV": {"Al": -2.6, "Ga": -0.65, "N": -0.65, "Ca": -1.02}, "cells": [{"contact_face": "(0001)", "contact_strains_percent": [1.2, 1.2], "area_angstrom2": 34.3, "formula": "Al16Ca18Ga16N42", "electron_barrier_eV": 4.1, "hole_barrier_eV": 0.09, "interface_energy_J_per_m2": 0.82, "rough_electron_barrier_at_the_opposite_face_eV": 1.8, "k_mesh": [6, 6, 1], "largest_force_eV_per_angstrom": 0.118, "relaxation_settled": true, "thickest_mixed_layer_angstrom": 0.0, "contact_atoms": 27, "contact_atoms_over_3.6_angstrom_from_the_semiconductors": 17, "structure_from_the_learned_potential": {"lattice_angstrom": [[6.291, 0.0, 0.0], [3.145, 5.448, 0.0], [2.598, 0.912, 39.333]], "species": ["Ca", "Ca", "Ca", "N", "N", "N", "Ca", "Ca", "Ca", "N", "N", "Ga", "Ga", "Ga", "N", "N", "Ga", "N", "Al", "Al", "Al", "Al", "N", "N", "N", "N", "Ga", "Ga", "Ga", "Ga", "N", "N", "N", "N", "Al", "Al", "Al", "Al", "N", "N", "N", "N", "Ga", "Ga", "Ga", "Ga", "N", "N", "N", "N", "Al", "Al", "Al", "Al", "N", "N", "N", "N", "Ga", "Ga", "Ga", "Ga", "N", "N", "N", "N", "Al", "Al", "Al", "Al", "N", "N", "N", "N", "Ca", "Ca", "Ca", "N", "N", "N", "Ca", "Ca", "Ca", "Ca", "Ca", "Ca", "N", "N", "N", "Ca", "Ca", "Ca"], "cartesian_positions_angstrom": [[6.283, 1.805, -13.461], [3.138, -0.011, -13.338], [3.138, 3.621, -13.401], [7.326, 3.615, -12.283], [4.195, 1.803, -12.286], [1.038, -0.002, -12.286], [1.956, 1.912, -10.924], [5.396, 0.051, -10.924], [5.211, 3.45, -10.923], [6.292, 1.813, -9.358], [6.291, 5.447, -7.675], [1.404, 0.976, -7.935], [6.316, 3.45, -7.937], [4.864, 1.019, -7.938], [6.271, -0.072, -7.217], [4.666, 2.774, -7.217], [3.147, 3.63, -8.144], [1.642, 2.742, -7.217], [-0.004, -0.028, -5.359], [7.89, 2.733, -5.359], [6.292, 5.447, -5.445], [4.698, 2.741, -5.359], [4.702, 0.902, -4.837], [6.294, 3.648, -4.838], [1.586, 0.895, -4.838], [3.146, 3.631, -4.759], [4.718, 0.908, -2.846], [6.291, 3.632, -2.846], [1.573, 0.908, -2.846], [3.145, 3.632, -2.846], [0.0, 0.0, -2.178], [7.864, 2.724, -2.178], [6.291, 5.448, -2.178], [4.718, 2.724, -2.178], [0.0, 0.0, -0.286], [7.864, 2.724, -0.286], [6.291, 5.448, -0.286], [4.718, 2.724, -0.286], [4.718, 0.908, 0.286], [6.291, 3.632, 0.286], [1.573, 0.908, 0.286], [3.145, 3.632, 0.286], [4.718, 0.908, 2.252], [6.291, 3.632, 2.252], [1.573, 0.908, 2.252], [3.145, 3.632, 2.252], [0.0, 0.0, 2.919], [7.864, 2.724, 2.919], [6.291, 5.448, 2.919], [4.718, 2.724, 2.919], [-0.001, 0.001, 4.824], [7.865, 2.726, 4.824], [6.293, 5.447, 4.824], [4.72, 2.724, 4.826], [4.718, 0.908, 5.383], [6.292, 3.631, 5.384], [1.573, 0.908, 5.376], [3.146, 3.633, 5.382], [1.574, 0.908, 7.35], [3.151, 3.634, 7.362], [4.713, 0.913, 7.367], [6.292, 3.628, 7.368], [6.292, 0.006, 7.99], [6.284, 5.448, 7.992], [1.579, 2.719, 7.992], [4.717, 2.726, 7.996], [6.272, 0.028, 9.902], [1.605, 2.722, 9.908], [6.279, 5.423, 9.91], [4.722, 2.73, 9.93], [6.3, 3.624, 10.469], [4.706, 0.911, 10.469], [3.151, 3.642, 10.495], [1.573, 0.906, 10.564], [3.775, 4.672, 12.586], [3.641, 1.087, 12.59], [6.842, 2.788, 12.624], [4.756, 2.85, 13.994], [7.894, 4.661, 14.015], [1.609, 1.035, 14.114], [5.778, 1.018, 15.085], [2.661, 2.87, 15.094], [5.816, 4.655, 15.093], [7.843, 4.584, 19.38], [1.552, 0.951, 19.38], [4.698, 2.767, 19.379], [5.745, 0.951, 20.606], [2.599, 2.766, 20.598], [5.744, 4.583, 20.601], [6.798, 2.77, 21.846], [3.652, 4.584, 21.847], [3.651, 0.953, 21.846]]}, "structure_relaxed_in_r2scan": {"lattice_angstrom": [[6.291, 0.0, 0.0], [3.145, 5.448, 0.0], [2.597, 0.922, 39.289]], "species": ["Ca", "Ca", "Ca", "N", "N", "N", "Ca", "Ca", "Ca", "N", "N", "Ga", "Ga", "Ga", "N", "N", "Ga", "N", "Al", "Al", "Al", "Al", "N", "N", "N", "N", "Ga", "Ga", "Ga", "Ga", "N", "N", "N", "N", "Al", "Al", "Al", "Al", "N", "N", "N", "N", "Ga", "Ga", "Ga", "Ga", "N", "N", "N", "N", "Al", "Al", "Al", "Al", "N", "N", "N", "N", "Ga", "Ga", "Ga", "Ga", "N", "N", "N", "N", "Al", "Al", "Al", "Al", "N", "N", "N", "N", "Ca", "Ca", "Ca", "N", "N", "N", "Ca", "Ca", "Ca", "Ca", "Ca", "Ca", "N", "N", "N", "Ca", "Ca", "Ca"], "cartesian_positions_angstrom": [[6.286, 1.808, -13.477], [3.141, -0.008, -13.367], [3.141, 3.624, -13.428], [7.332, 3.622, -12.308], [4.194, 1.808, -12.307], [1.042, -0.003, -12.307], [1.96, 1.906, -10.953], [5.388, 0.061, -10.952], [5.221, 3.461, -10.953], [6.29, 1.813, -9.38], [6.29, 5.447, -7.685], [1.403, 0.972, -7.956], [6.317, 3.452, -7.956], [4.859, 1.02, -7.956], [6.268, -0.059, -7.213], [4.679, 2.77, -7.214], [3.144, 3.63, -8.094], [1.632, 2.732, -7.213], [-0.006, -0.026, -5.355], [7.887, 2.73, -5.355], [6.291, 5.447, -5.443], [4.699, 2.74, -5.355], [4.701, 0.903, -4.838], [6.295, 3.648, -4.838], [1.585, 0.895, -4.838], [3.145, 3.631, -4.765], [4.718, 0.908, -2.846], [6.291, 3.632, -2.846], [1.573, 0.908, -2.846], [3.145, 3.632, -2.846], [0.0, 0.0, -2.178], [7.864, 2.724, -2.178], [6.291, 5.448, -2.178], [4.718, 2.724, -2.178], [0.0, 0.0, -0.286], [7.864, 2.724, -0.286], [6.291, 5.448, -0.286], [4.718, 2.724, -0.286], [4.718, 0.908, 0.286], [6.291, 3.632, 0.286], [1.573, 0.908, 0.286], [3.145, 3.632, 0.286], [4.718, 0.908, 2.252], [6.291, 3.632, 2.252], [1.573, 0.908, 2.252], [3.145, 3.632, 2.252], [0.0, 0.0, 2.919], [7.864, 2.724, 2.919], [6.291, 5.448, 2.919], [4.718, 2.724, 2.919], [-0.002, -0.001, 4.821], [7.864, 2.724, 4.821], [6.292, 5.446, 4.821], [4.719, 2.723, 4.823], [4.717, 0.907, 5.384], [6.292, 3.63, 5.385], [1.572, 0.907, 5.376], [3.145, 3.632, 5.382], [1.572, 0.904, 7.344], [3.149, 3.63, 7.357], [4.712, 0.91, 7.362], [6.289, 3.625, 7.364], [6.294, 0.002, 7.997], [6.284, 5.446, 7.999], [1.579, 2.716, 8.0], [4.717, 2.724, 8.005], [6.274, 0.024, 9.903], [1.608, 2.719, 9.909], [6.284, 5.419, 9.912], [4.725, 2.728, 9.936], [6.3, 3.624, 10.482], [4.714, 0.908, 10.487], [3.15, 3.634, 10.518], [1.575, 0.902, 10.592], [3.779, 4.686, 12.571], [3.628, 1.106, 12.571], [6.848, 2.793, 12.615], [4.754, 2.858, 13.996], [7.892, 4.668, 14.016], [1.607, 1.042, 14.137], [5.769, 1.027, 15.084], [2.668, 2.883, 15.096], [5.818, 4.655, 15.093], [7.844, 4.586, 19.348], [1.552, 0.953, 19.343], [4.698, 2.769, 19.349], [5.748, 0.952, 20.567], [2.601, 2.767, 20.561], [5.746, 4.585, 20.565], [6.797, 2.767, 21.826], [3.65, 4.583, 21.826], [3.649, 0.952, 21.826]]}}], "notes_on_the_results": {"notes": ["at hole barriers under 0.60 eV the Fermi level is inside r²SCAN's own valence band, whose holes may hold the barrier up", "the search could add or remove atoms at the chemical potentials given, as if from a reservoir, and the interface energy includes what that gained; had the two crystals been their only source, with pure elements left over or the alloy's proportions shifted, the same cells would give 0.97 J/m², or less if those elements reacted in turn"]}, "run_times": ["structure search with the learned potential PET-MAD (92 atoms): 337 s on 16 vCPUs (Intel Xeon).", "r²SCAN relaxation in our DFT code (92 atoms): 167 s on 16 vCPUs (Intel Xeon).", "r²SCAN single point in our DFT code (92 atoms): 493 s on 16 vCPUs (Intel Xeon)."]}